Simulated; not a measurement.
{"formula": "ZnV2O(PO4)2", "space_group": "Pnma", "property": "magnetic ground state among collinear orders", "method": {"name": "r²SCAN+U (U = 1 eV on V)", "program": "dft", "known_error": "On oxides and halides with a U in our tests, it told rightly whether a magnet has a net moment or is an antiferromagnet in 158 of 184, missed measured ordered moments by 0.3 μB on average, and gave an order to 10 of 11 that really have none. Its competing phases and elements may have used any of our builds. Put on one zero, their energies agreed within 0.13 meV per atom in nine of ten, but about one magnetic run in fifty ended in another state."}, "notes": ["The moments are spins alone, and a site's is that within a sphere whose radius is about 0.4 of its atom's shortest bond.", "A label such as V1 counts that element's sites, in the structure's order.", "In our tests on oxides, the gap in r²SCAN with a U missed measured ones by 0.5 eV on average, and was about as often too wide as too narrow."], "caution": "Some of these results are doubtful; see the notes after them.", "values": {"magnetic_order": "ferromagnetic", "kind_of_order_is_decided_in_this_method": false, "net_moment_μB_per_formula_unit": 4.0, "magnetisation_T": 0.29, "site_moments_μB": {"V1": 1.58, "V2": 1.48, "O2": -0.06}, "list_of_orders": [{"order": "parallel spins", "energy_meV_per_magnetic_atom": 0}, {"order": "spins opposed in none of the V1–V1 pairs at 3.11 Å, none of the V1–V2 pairs at 3.46 Å, all of the V2–V2 pairs at 5.13 Å and half of the V1–V2 pairs at 5.66 Å", "energy_meV_per_magnetic_atom": 0.1}, {"order": "spins opposed in none of the V1–V1 pairs at 3.11 Å, none of the V1–V2 pairs at 3.46 Å, none of the V2–V2 pairs at 5.13 Å and all of the V1–V2 pairs at 5.66 Å", "energy_meV_per_magnetic_atom": 0.8}, {"order": "spins opposed in all of the V1–V1 pairs at 3.11 Å, half of the V1–V2 pairs at 3.46 Å, none of the V2–V2 pairs at 5.13 Å and half of the V1–V2 pairs at 5.66 Å", "energy_meV_per_magnetic_atom": 16.6}]}, "structure": {"cell": {"a": 14.175, "b": 6.21, "c": 7.23}, "sites": [["Zn", "4c", 0.2274, 0.25, 0.0742], ["V", "4a", 0, 0, 0], ["V", "4c", 0.1233, 0.25, 0.6463], ["P", "4c", 0.3066, 0.25, 0.6122], ["P", "4c", 0.4273, 0.25, 0.1291], ["O", "4c", -0.0007, 0.25, 0.5198], ["O", "4c", 0.0493, 0.25, 0.8682], ["O", "4c", 0.234, 0.25, 0.4553], ["O", "4c", 0.247, 0.25, 0.7937], ["O", "4c", 0.4737, 0.25, 0.3217], ["O", "8d", 0.1349, 0.5381, 0.1061], ["O", "8d", 0.1432, 0.5608, 0.6188]], "relaxed_in": "r²SCAN+U (U = 1 eV on V)", "starting_structure": "a calculated one from the Materials Project"}, "ground_state": {"method": "r²SCAN+U", "program": "dft", "energy_above_hull_meV_per_atom": 56}, "notes_on_the_results": {"notes": ["By their coarse meshes of k-points, the list's energies can be several meV off.", "The magnetic order is undecided, since the lowest states are too close to rank with confidence. One of them has opposed spins and no net moment, and the values are for another.", "This is the lowest state found from 34 collinear starts. The list's distances and energies, per V, are from rougher runs with fewer k-points, on the structure relaxed from parallel spins. With the full k-points, and relaxed only where that promised a gain, the best other state lies 0.1 meV per V higher. The gap depends on the order: in r²SCAN+U and on the same k-points, another state, with opposed spins and no net moment, has a gap that is 0.17 eV wider. The list leaves out further states, from +6.5 up.", "The electrons with a U may settle in several states, and this is the lowest that a search found in this cell."]}}